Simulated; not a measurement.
{"formula": "Sr3La4O9", "space_group": "Cc", "property": "surface energy and band edges", "of": {"face": "(1 1 -1)", "terminations": ["half a plane of O, with SrLa at 0.23 Å beneath it as cut", "half a plane of O, with SrLa at 0.42 Å beneath it as cut"]}, "method": {"name": "r²SCAN on a slab", "program": "dft"}, "notes": ["The cut leaves half of one plane on each side, and a face that ends in a whole plane can have very different values.", "The cut breaks 11.5 La–O (2.37 to 3.17 Å) and 11.5 Sr–O (2.51 to 2.80 Å) bonds per nm², for the two new faces together.", "The slab's two sides differ, so its energy and stress are their means, and any pair of numbers is in the order of the terminations.", "The slab is bare and stoichiometric. A learned potential (PET-OMat) chose its cut.", "The remaining notes are on the crystal's structure and ground state.", "The gap in r²SCAN is typically 20 to 30% too narrow, by our tests."], "caution": "Some of these results are doubtful; see the notes after them.", "values": {"mean_surface_energy_J_per_m2": null, "ionisation_energy_eV": null, "electron_affinity_eV": null}, "structure": {"cell": {"a": 11.781, "b": 7.293, "c": 13.427, "beta": 115.21}, "sites": [["Sr", "4a", 0, 0.0652, 0], ["Sr", "4a", 0.0964, 0.1603, 0.276], ["Sr", "4a", 0.1809, 0.4188, 0.9453], ["La", "4a", 0.0961, 0.3593, 0.6592], ["La", "4a", 0.3056, 0.1249, 0.5674], ["La", "4a", 0.3541, 0.3124, 0.225], ["La", "4a", 0.376, 0.1292, 0.863], ["O", "4a", 0.0643, 0.1377, 0.847], ["O", "4a", 0.0927, 0.2656, 0.4725], ["O", "4a", 0.1281, 0.3467, 0.1071], ["O", "4a", 0.1983, 0.0576, 0.682], ["O", "4a", 0.2924, 0.4299, 0.8196], ["O", "4a", 0.3316, 0.1756, 0.3971], ["O", "4a", 0.3696, 0.1863, 0.0443], ["O", "4a", 0.3823, 0.4195, 0.622], ["O", "4a", 0.481, 0.0244, 0.7516]], "relaxed_in": "r²SCAN", "starting_structure": "a calculated one from the Materials Project", "slab": {"atoms": 96, "thickness_A": 18.0, "surface_cell": {"a": 6.93, "b": 12.68, "gamma": 82.0}}}, "ground_state": {"method": "r²SCAN", "program": "dft", "energy_above_hull_meV_per_atom": 38, "magnetic_order": "none"}, "notes_on_the_results": {"notes": ["As cut, the slab has an electric field inside, from a polar cut or from charge that passes between its sides, and it wasn't relaxed. Another termination of this face needn't have one. Such a field tilts a slab's levels, and makes its energy depend on its thickness. So its figures are unreliable, and none is given as a value."], "on_the_method": {"known_error": "None applies, since it gives no value."}}, "run_times": {"this_property": ["The learned potential PET-OMat, first guess at the structure, which DFT may not use (32 atoms): 9 s on 4 vCPUs (AMD EPYC).", "The learned potential PET-OMat, screening and relaxations of candidate slabs, 6 runs: from 64 s (at most 128 atoms, 1 face) to 8.4 min (at most 128 atoms, 17 faces) on 16 vCPUs, summing to 21 min.", "r²SCAN single point, 31 runs: from 17 s (64 atoms, 12 k-points) to 13 min (128 atoms, 40 k-points, cell with vacuum) on 16 vCPUs, summing to 2.1 h.", "r²SCAN single point, 5 runs (32 atoms): from 23 s (24 k-points) to 71 s (30 k-points) on 4 vCPUs, summing to 3.0 min.", "r²SCAN single point, 3 runs (cell with vacuum): from 8.9 min (128 atoms, 40 k-points) to 17 min (192 atoms, 24 k-points) on 32 vCPUs (Intel Xeon), summing to 42 min.", "r²SCAN relaxation in a fixed cell, 6 runs (cell with vacuum): from 82 s (96 atoms, 3 k-points, 7 steps) to 5.7 min (160 atoms, 3 k-points, 8 steps) on 16 vCPUs (Intel Xeon), summing to 21 min.", "r²SCAN single point with band energies, 3 runs (bands at 17 k-points, cell with vacuum): from 9.2 min (160 atoms, 6 k-points) to 12 min (128 atoms, 15 k-points) on 16 vCPUs (Intel Xeon), summing to 32 min.", "r²SCAN single point with band energies (32 atoms, 15 k-points, bands at 1 k-point): 20 s on 4 vCPUs (Intel Xeon).", "HSE06 single point with band energies (32 atoms, 15 k-points, bands at 1 k-point): 32 s on 16 vCPUs (Intel Xeon).", "HSE06 single point, 2 runs (cell with vacuum): 3.6 min (96 atoms, 2 k-points) and 4.8 min (64 atoms, 6 k-points) on 16 vCPUs (Intel Xeon).", "Together these used 78 vCPU-hours.", "These runs were for 11 cuts of its faces together."]}}